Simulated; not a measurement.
{"formula": "Tb3CuSnS7", "space_group": "P6_3", "property": "dielectric response", "method": {"name": "r²SCAN perturbation theory, at 0 K", "program": "our DFT code", "known_error": "In our tests against measurements, in r²SCAN, electronic permittivities over 5, in transition metals' compounds, were typically 16% too high (12 crystals), and static ones under 20 in those compounds were 13% off (10, mostly measured at room temperature), but no tested crystal had 4f in the core without being an oxide."}, "notes": ["Our six compounds of Cu had electronic permittivities 15 to 38% too high.", "The indices and the reflectance, at normal incidence, hold well below the gap and above the vibrations, and the polarisability is by Clausius and Mossotti's relation. A single permittivity is a mean over directions, and the single index and the reflectance follow from the mean electronic permittivity. The principal indices are listed lowest first, and the birefringence is their spread.", "Tensors have x along a and y in the plane of a and b, and a Born tensor is that of the atom at its site's listed position, with a row for each direction of the field. An element's sites are numbered in the structure's order.", "The listed frequencies are harmonic, at Γ and transverse, with each degenerate set given once. Stability away from Γ wasn't calculated.", "The static permittivity is for a cell that keeps its shape, so it leaves out any part from a piezoelectric strain.", "The values leave out spin–orbit coupling.", "The remaining notes are on the crystal's structure and ground state.", "Tb is calculated as trivalent, with its 4f electrons held in the core, so their moment and levels are left out. Its PAW file is pslibrary's, regenerated with an added f projector that was set by agreement with VASP.", "r²SCAN puts Cu's and Ag's filled d levels too high, so such a compound's gap is typically 0.6 to 1.1 eV too narrow, and can close.", "The ground state's values with spin–orbit coupling are our DFT code's without it, plus the changes that VASP finds in r²SCAN, since our DFT code can't add it with our PAW files that hold 4f electrons in the core."], "caution": "Some of these results are doubtful; see the notes after them.", "values": {"static_permittivity": 15.2, "electronic_permittivity": 7.13, "ionic_permittivity": 8.08, "refractive_index": 2.67, "principal_refractive_indices": [2.654, 2.677, 2.677], "birefringence": 0.023, "reflectance_below_the_gap": 0.207, "electronic_polarisability_Å3_per_formula_unit": 41.3, "static_permittivity_tensor": [[15.6, 0, 0], [0, 15.6, 0], [0, 0, 14.5]], "electronic_permittivity_tensor": [[7.17, 0, 0], [0, 7.17, 0], [0, 0, 7.04]], "born_charges_e": [{"site": "Tb", "mean": 4.06, "tensor": [[3.49, -0.09, 0.19], [0.02, 4.91, 0.39], [0.08, -0.26, 3.78]]}, {"site": "Cu", "mean": 0.23, "tensor": [[0.25, -0.04, 0], [0.04, 0.25, 0], [0, 0, 0.2]]}, {"site": "Sn", "mean": 3.39, "tensor": [[3.28, 0.11, 0], [-0.11, 3.28, 0], [0, 0, 3.61]]}, {"site": "S1", "mean": -2.27, "tensor": [[-2.16, -0.05, 0], [0.05, -2.16, 0], [0, 0, -2.51]]}, {"site": "S2", "mean": -2.22, "tensor": [[-2.39, 0.16, 0.11], [0.2, -2.3, -0.1], [0.43, -0.01, -1.96]]}, {"site": "S3", "mean": -2.29, "tensor": [[-2.9, -0.03, 0.11], [-0.16, -1.72, -0.36], [0.1, -0.23, -2.26]]}], "infrared_active_frequencies_cm-1": [36, 73, 73, 87, 101, 118, 118, 146, 182, 192, 195, 202, 208, 214, 226, 244, 283, 323, 330, 348, 361, 388], "permittivity_that_each_adds": [0.0, 0.07, 0.27, 0.26, 0.3, 1.12, 0.17, 0.21, 0.0, 0.17, 1.56, 1.59, 0.1, 0.96, 0.81, 0.04, 0.16, 0.04, 0.02, 0.01, 0.13, 0.07], "other_optical_frequencies_cm-1": [59, 65, 74, 79, 84, 92, 97, 112, 123, 147, 174, 185, 211, 216, 226, 233, 245, 266, 270, 315, 328, 354, 367, 386], "highest_polar_longitudinal_frequency_cm-1": 397}, "structure": {"cell": {"a": 9.756, "c": 6.251}, "sites": [["Tb", "6c", 0.1522, 0.3601, 0], ["Cu", "2a", 0, 0, 0.1122], ["Sn", "2b", "1/3", "2/3", 0.4342], ["S", "2b", "1/3", "2/3", 0.815], ["S", "6c", 0.0829, 0.5615, 0.2555], ["S", "6c", 0.1152, 0.2604, 0.5802]], "relaxed_in": "r²SCAN", "starting_structure": "a calculated one from the Materials Project"}, "ground_state": {"method": "r²SCAN", "program": "our DFT code", "energy_above_hull_meV_per_atom": 1, "magnetic_order_without_4f_moments": "none"}, "notes_on_the_results": {"notes": ["The k-mesh may be coarse for the vibrations. It wasn't refined further, since a small error in their forces would change the static permittivity by under 4%.", "Of the 8.08 that the ions add to the mean permittivity, 1.59 comes from the vibration at 202 cm⁻¹ (kinetic energy 89% S), 1.56 from that at 195 cm⁻¹ (76% S and 17% Tb) and 1.12 from that at 118 cm⁻¹ (41% Tb, 35% Cu and 24% S). The lowest vibration that adds 0.1 or more is at 73 cm⁻¹ (88% Cu), and adds 0.27. The polar vibrations' mean frequency, weighted by what each adds and taken over inverse squares, is 152 cm⁻¹.", "The lowest optical vibration's kinetic energy is 87% Tb and 12% S, and the highest one's 82% S and 18% Sn."]}, "run_times": {"this_property": ["Our DFT code, r²SCAN DFPT Γ-point phonons, permittivity and Born charges with their ground state (24 atoms, 45 k-points, 288-point k-mesh for the field's response in a reduced basis): 32 min on 16 vCPUs (AMD EPYC)."]}}